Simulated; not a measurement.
{"formula": "CdSnSb2", "space_group": "I-42d", "property": "Mössbauer parameters", "of": {"nucleus": "121Sb"}, "method": {"name": "r²SCAN+rVV10", "program": "dft", "known_error": "In our tests its isomer shifts missed 16 measured ones by 0.5 mm/s on average, and its quadrupole couplings missed 83 measured ones of various elements, three of them Sb's, by 10% in the median."}, "notes": ["The parameters are for atoms at rest. Velocities are for the γ ray of 37.13 keV. The coupling is eQVzz, for the ground level's tabulated quadrupole moment Q of −543 mb (Stone, IAEA, INDC(NDS)-0833, 2021).", "The isomer shift is against InSb, from the density at the nucleus by a straight line that is fitted to the measured shifts of 16 sites. In our tests that line put InSb itself at +0.47 mm/s, and not at zero. How well it ranks similar crystals hasn't been tested.", "Spin–orbit coupling is left out, which can move the gradients at and beside Sn and Sb. In our tests it moved some heavy elements' by next to nothing, and Bi's in Bi₂Se₃ by over half."], "caution": "The crystal's structure or ground state is in some doubt; see the notes after the results.", "structure": {"cell": {"a": 6.531, "c": 12.904}, "sites": [["Cd", "4a", 0, 0, 0], ["Sn", "4b", 0, 0, 0.5], ["Sb", "8d", 0.2481, 0.25, 0.125]], "relaxed_in": "r²SCAN+rVV10", "starting_structure": "a calculated one from the Materials Project"}, "values": {"sites": {"Sb": {"isomer_shift_mm_per_s": -0.1, "quadrupole_coupling_mm_per_s": 10.81, "Vzz_1e21_V_per_m2": -24.7, "asymmetry": 0.68, "Vzz_axis": "at 35° to its shortest bond (to Cd)"}}}, "ground_state": {"method": "r²SCAN+rVV10", "program": "dft", "energy_above_hull_meV_per_atom": 0, "magnetic_order": "none"}, "notes_on_the_results": {"notes": ["By Löwdin's projections, Sb's valence shell holds 1.70 s and 3.84 p electrons, of which the p orbital along the axis of Vzz holds 1.56 electrons, and the two across it 1.14 each on average. These counts move charge from anions to cations, so they compare only between sites with like neighbours, and to about 0.03 electron. In our tests such counts followed large changes of a gradient, but not always those of about 10%. In a few test crystals an s electron was worth about −19 mm/s of shift, and a p electron +1.", "The remaining notes are on the crystal's structure and ground state.", "The ground state's bands, in r²SCAN+rVV10, touch or overlap only slightly, and that functional can close a real gap."]}, "run_times": {"this_property": ["r²SCAN+rVV10 single point with electric field gradients, 2 runs (8 atoms): 11 s (800 k-points) and 20 s (1,600 k-points) on 16 vCPUs (AMD EPYC).", "r²SCAN+rVV10 single point (8 atoms, 392 k-points): 44 s on 4 vCPUs (AMD EPYC).", "Together these used 11 vCPU-minutes."]}}